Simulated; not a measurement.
{"series": "Knocking atoms off bare Ge(100), with buckled dimers (p(2×2)), then modified (added HF: 2 in the cell, or 1.6 per nm²), along the normal", "what_changes": "the kicked atoms", "about": "These values are gathered from the members' own records, and the series may have further members that aren't given here. A pair of members is compared in the methods that have both. The methods disagree on it if two put it in opposite orders, each by more than any stated margin, and it's otherwise too close to tell if one is within that margin. Signs are counted likewise. A percentage is null where the mean size is within the margin. Agreement between methods doesn't show that they're right.", "quantities": [{"quantity": "the least kick that takes it off, in eV", "methods_and_checks": ["Molecular dynamics in r²SCAN in VASP, on few k-points, with each threshold found to within 3%. Where surfaces are compared, each has one site, chosen for its few bonds to the host, and beside a foreign atom if any is. It needn't be the easiest site. A group's atoms all get the same velocity, and the threshold for a recoil of just one of them could be quite different. A sample was searched again in other functionals. Three thresholds in r²SCAN were checked against electron-beam damage. A threshold's largest part is the energy to free an atom, which was checked by 24 elements' cohesive energies, without zero-point or spin–orbit terms. In r²SCAN those are a mean of 0.36 eV (6%) off, and the differences between elements 0.51 eV (25%), of which 94% have the right sign. The three thresholds meet the marks that were set beforehand, but those differences miss theirs, of 20%, so a comparison between elemental solids is rough."], "members": [{"member": "F from atom 73, with 1 bond to Ge", "r²SCAN": 5.11}, {"member": "GeF from atom 69, with 3 bonds to Ge", "note": "After a weaker kick it comes back while moving fast sideways, and might then bounce off.", "r²SCAN": 6.41}, {"member": "H from atom 72, with 1 bond to Ge", "r²SCAN": 3.2}]}, {"quantity": "the frozen removal energy, in eV", "methods_and_checks": ["In VASP, on few k-points. The energy to take the kicked atoms far away with every atom frozen, theirs and the slab's, as single points on the r²SCAN structure. The slab and the free atoms are each neutral, and each the lowest that a few starting spins led to. The other methods start from r²SCAN's electronic states, and only rVV10 has long-range dispersion. Nothing relaxes, so it's more than a desorption energy. It can't be measured."], "members": [{"member": "F from atom 73, with 1 bond to Ge", "r²SCAN": 4.86, "r²SCAN+rVV10": 4.89, "PBEsol": 5.22, "RPBE": 4.67, "HSE06": 4.72}, {"member": "GeF from atom 69, with 3 bonds to Ge", "r²SCAN": 4.95, "r²SCAN+rVV10": 5.09, "PBEsol": 4.85, "RPBE": 3.94, "HSE06": 5.07}, {"member": "H from atom 72, with 1 bond to Ge", "r²SCAN": 3.14, "r²SCAN+rVV10": 3.15, "PBEsol": 3.12, "RPBE": 2.91, "HSE06": 3.12}], "agreement": {"margin": 0.1, "all methods": {"on_each_member's_sign": {"agree": 3, "disagree": 0}, "on_each_pair's_order": {"agree": 2, "disagree": 1}}, "r²SCAN+rVV10 against r²SCAN": {"on_each_member's_sign": {"agree": 3, "disagree": 0}, "on_each_pair's_order": {"agree": 2, "disagree": 0, "too_close_to_tell": 1}, "mean_difference": 0.06, "mean_absolute_difference_as_percent_of_the_mean_size": 1.4, "mean_absolute_difference_in_changes_between_members_as_percent_of_their_mean_size": 7.2}, "PBEsol against r²SCAN": {"on_each_member's_sign": {"agree": 3, "disagree": 0}, "on_each_pair's_order": {"agree": 2, "disagree": 0, "too_close_to_tell": 1}, "mean_difference": 0.08, "mean_absolute_difference_as_percent_of_the_mean_size": 3.7, "mean_absolute_difference_in_changes_between_members_as_percent_of_their_mean_size": 25.4}, "RPBE against r²SCAN": {"on_each_member's_sign": {"agree": 3, "disagree": 0}, "on_each_pair's_order": {"agree": 2, "disagree": 0, "too_close_to_tell": 1}, "mean_difference": -0.477, "mean_absolute_difference_as_percent_of_the_mean_size": 11.0, "mean_absolute_difference_in_changes_between_members_as_percent_of_their_mean_size": 45.3}, "HSE06 against r²SCAN": {"on_each_member's_sign": {"agree": 3, "disagree": 0}, "on_each_pair's_order": {"agree": 2, "disagree": 0, "too_close_to_tell": 1}, "mean_difference": -0.0133, "mean_absolute_difference_as_percent_of_the_mean_size": 2.2, "mean_absolute_difference_in_changes_between_members_as_percent_of_their_mean_size": 14.4}}}]}